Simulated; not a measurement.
{"formula": "TeS7Br2", "space_group": "Pnma", "property": "orbital make-up of the electronic states", "method": {"name": "r²SCAN+rVV10, with Löwdin's projections of the states", "program": "our DFT code", "known_error": "In our tests on 61 crystals, our DFT code and VASP agreed within 0.05 eV on a centre and 1 point on a share nine times in ten, but another choice of orbitals often changes a share by 10 to 60% of itself, and typically moves a centre by 0.1 eV, or by 0.3 for an early metal's d and 0.7 for a metal's p."}, "notes": ["Our DFT code projects the states on free atoms' orbitals, made orthogonal by Löwdin's method, and our own script averages over energy, so counts and shares are approximate.", "A shell's centre is the mean energy of the middle 80% of its filled states, over all its element's atoms, and its marks are the means around their 10% and 90% points. Its count includes its share of the bonds, so a formally empty shell has one too.", "Energies are from the valence-band top, and states are counted down to −17 eV. A shell may have gaps between its marks, so its centre is a mean and needn't be a level. Weight in a distant band can pull a mark far out, and the centre too.", "The shares of the highest filled and the lowest empty state are means over any states that are degenerate with them. Those within 0.3 eV can differ, since a flatter band nearby can outweigh that state.", "The rest of the states lies in shells that aren't named, such as most elements' outer s, or in no orbital, as between the atoms.", "These states are calculated without spin–orbit coupling, which would split Br 4p and Te 5p.", "The remaining notes are on the crystal's structure and ground state.", "In a crystal of molecules, the gap in r²SCAN+rVV10 was typically 35 to 45% narrower than by G₀W₀ in our tests."], "caution": "The crystal's structure or ground state is in some doubt; see the notes after the results.", "structure": {"cell": {"a": 9.39, "b": 8.853, "c": 13.443}, "sites": [["Te", "4c", 0.1888, 0.25, 0.0947], ["S", "4c", 0.2399, 0.25, 0.7287], ["S", "8d", 0.1491, 0.5652, 0.2792], ["S", "8d", 0.1725, 0.535, 0.5234], ["S", "8d", 0.2391, 0.5354, 0.8955], ["Br", "4c", 0.0011, 0.25, 0.9546], ["Br", "4c", 0.4254, 0.25, 0.2107]], "relaxed_in": "r²SCAN+rVV10", "starting_structure": "a calculated one from the Materials Project"}, "values": {"filled_shells": {"Te 5s": {"electrons_per_atom": 1.9, "centre_eV": -11.0, "lower_mark_eV": -15.2, "upper_mark_eV": -4.0}, "Te 5p": {"electrons_per_atom": 3.2, "centre_eV": null, "lower_mark_eV": null, "upper_mark_eV": -0.6}, "S 3p": {"electrons_per_atom": 4.1, "centre_eV": null, "lower_mark_eV": null, "upper_mark_eV": -0.3}, "Br 4p": {"electrons_per_atom": 5.4, "centre_eV": -1.64, "lower_mark_eV": -4.3, "upper_mark_eV": -0.6}}, "shares_within_0.3_eV_of_the_valence_band_top_percent": {"S 3p": 77, "Br 4p": 12, "Te 5p": 5, "Te 5s": 1, "the rest": 5}, "shares_within_0.3_eV_of_the_conduction_band_bottom_percent": {"S 3p": 44, "Te 5p": 34, "Br 4p": 7, "Te 5s": 2, "the rest": 12}, "shares_of_the_highest_filled_state_percent": {"S 3p": 72, "Br 4p": 19, "Te 5p": 3, "Te 5s": 1, "the rest": 5}, "shares_of_the_lowest_empty_state_percent": {"S 3p": 44, "Te 5p": 32, "Br 4p": 7, "Te 5s": 3, "the rest": 14}}, "ground_state": {"method": "r²SCAN+rVV10", "program": "our DFT code", "energy_above_hull_meV_per_atom": 0, "magnetic_order": "none"}, "notes_on_the_results": {"notes": ["Part of Te 5p lies far down, among the s bands, which pull its lower mark down to −10.3 eV, and can pull its centre too, which comes out at −3.95 eV, so neither is given as a value.", "Part of S 3p lies far down, among the s bands, which pull its lower mark down to −8.7 eV, and can pull its centre too, which comes out at −2.98 eV, so neither is given as a value.", "The remaining notes are on the crystal's structure and ground state.", "Learned potentials relaxed some other structures of this formula and put them higher, and DFT didn't calculate them, so one may still be lower."]}, "run_times": {"this_property": ["Our DFT code, r²SCAN+rVV10 single point with density of states (40 atoms, 3×3×3 k-mesh, 210-point k-mesh for the density of states): 77 s on 16 vCPUs (AMD EPYC)."]}}